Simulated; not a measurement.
{"formula": "BaCaCo2Fe2O7", "space_group": "P1", "property": "altermagnetism and spin splitting", "method": {"name": "r²SCAN+U (U = 2.3 eV on Co and 2.5 eV on Fe)", "program": "dft", "known_error": "Its classing of a given order agreed with a second analysis for all 137 antiferromagnets in our tests, so it is as sure as the calculated order and structure."}, "notes": ["The remaining notes are on the crystal's structure and ground state.", "In our tests on oxides, the gap in r²SCAN with a U missed measured ones by 0.5 eV on average, and was about as often too wide as too narrow.", "r²SCAN+U can choose the wrong magnetic order, or give one to a crystal that really has none."], "caution": "The crystal's structure or ground state is in some doubt; see the notes after the results.", "values": {"is_altermagnet": false, "largest_spin_moment_within_a_sphere_μB": 3.7}, "structure": {"cell": {"a": 6.369, "b": 6.377, "c": 10.261, "alpha": 89.72, "beta": 89.83, "gamma": 60.15}, "sites": [["Ba", "1a", 0, 0, 0], ["Ba", "1a", 0.3296, 0.3375, 0.5581], ["Ca", "1a", 0.0006, 0.0026, 0.6562], ["Ca", "1a", 0.3322, 0.3367, 0.1551], ["Co", "1a", 0.0068, 0.5152, 0.8474], ["Co", "1a", 0.324, 0.8702, 0.3483], ["Co", "1a", 0.4734, 0.0132, 0.8468], ["Co", "1a", 0.5143, 0.4771, 0.8452], ["Fe", "1a", 0.6624, 0.6763, 0.5975], ["Fe", "1a", 0.6642, 0.6687, 0.0872], ["Fe", "1a", 0.8165, 0.333, 0.3453], ["Fe", "1a", 0.8656, 0.813, 0.3415], ["O", "1a", 0.1365, 0.2058, 0.3016], ["O", "1a", 0.143, 0.1899, 0.7861], ["O", "1a", 0.185, 0.6762, 0.2886], ["O", "1a", 0.1877, 0.6623, 0.7793], ["O", "1a", 0.3571, 0.8932, 0.5332], ["O", "1a", 0.437, 0.9815, 0.0361], ["O", "1a", 0.5835, 0.4389, 0.0338], ["O", "1a", 0.6579, 0.1523, 0.7786], ["O", "1a", 0.665, 0.6717, 0.7791], ["O", "1a", 0.6741, 0.6663, 0.2781], ["O", "1a", 0.6892, 0.1384, 0.292], ["O", "1a", 0.7602, 0.3676, 0.5253], ["O", "1a", 0.8763, 0.7704, 0.5225], ["O", "1a", 0.9769, 0.5854, 0.0351]], "relaxed_in": "r²SCAN+U (U = 2.3 eV on Co and 2.5 eV on Fe)", "starting_structure": "a calculated one from the Materials Project"}, "ground_state": {"method": "r²SCAN+U", "program": "dft", "energy_above_hull_meV_per_atom": 15, "magnetic_order": "antiferromagnetic"}, "notes_on_the_results": {"notes": ["In the calculated order, spins are opposed in all of the Co3–Co4 pairs at 3.10 Å and in all of the Co1–Co3 pairs at 3.10 Å. An element's sites are numbered as they come in the structure. The real crystal's pattern can be another.", "It isn't an altermagnet, since a translation takes one spin's atoms to the other's, which makes the two spins' bands the same at every k-point. None of the orders that were searched is one.", "The remaining notes are on the crystal's structure and ground state.", "The crystal's relaxation began in space group Cm with 26 atoms in the primitive cell, and didn't keep that symmetry."]}}